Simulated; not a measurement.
{"series": "A metal's adatom takes a ligand from the terrace and desorbs (the element that it takes: Cl; the atoms of that element that it already has: 0; its other ligands, which are O atoms: 1; the atoms of that element on the cell's terrace: 1)", "what_changes": "the metal and its face", "about": "These values are gathered from the members' own records, and the series may have further members that aren't given here. A pair of members is compared in the methods that have both. The methods disagree on it if two put it in opposite orders, each by more than any stated margin, and it's otherwise too close to tell if one is within that margin. Signs are counted likewise. A percentage is null where the mean size is within the margin. Agreement between methods doesn't show that they're right.", "quantities": [{"quantity": "the barrier to the ligand's uptake, from the lowest earlier minimum, in eV", "methods_and_checks": [{"for": ["Nb on Nb(110)", "Ru on Ru(0001)", "Ta on Ta(110)", "W on W(110)"], "about": "Plane-wave PAW DFT on slabs in the DFT code, with no zero-point terms. A learned potential proposed the structures, r²SCAN+rVV10 converged them, and any other method is a single point on those. This sort of step hasn't been checked against measurements. In a related check of 14 measured bonds of H, O, Cl and I atoms to metals, r²SCAN+rVV10 overbound by a mean 12% (28% in the four with a halogen), where RPBE erred by 5%. RPBE has no dispersion term, so can put a state that dispersion binds, as it does a large adsorbed molecule, far too high. The methods' agreement is therefore also counted without it. Each member's path starts from just one arrangement. So a difference of several tenths of an eV, or as much as a barrier itself, may only reflect the side from which the ligand comes, or a missed path."}, {"for": ["Ru on Ru(10-10)"], "about": "Plane-wave PAW DFT on slabs in the DFT code, with no zero-point terms. A learned potential proposed the structures, r²SCAN+rVV10 converged them, and any other method is a single point on those. This sort of step hasn't been checked against measurements. In a related check of 14 measured bonds of H, O, Cl and I atoms to metals, r²SCAN+rVV10 overbound by a mean 12% (28% in the four with a halogen), where RPBE erred by 5%. The methods' agreement is therefore also counted without them. Each member's path starts from just one arrangement. So a difference of several tenths of an eV, or as much as a barrier itself, may only reflect the side from which the ligand comes, or a missed path."}], "agreement": {"margin": 0.03, "rev-vdW-DF2 against r²SCAN+rVV10": {"on_each_pair's_order": {"agree": 6, "disagree": 1, "too_close_to_tell": 3}, "mean_difference": -0.05, "mean_absolute_difference_as_percent_of_the_mean_size": 13.5}, "RPBE against r²SCAN+rVV10": {"on_each_pair's_order": {"agree": 7, "disagree": 0, "too_close_to_tell": 3}, "mean_difference": -0.084, "mean_absolute_difference_as_percent_of_the_mean_size": 21.0}}}, {"quantity": "the reaction energy of the ligand's uptake, to the lowest adsorbed product found, in eV"}, {"quantity": "the desorption energy of the lowest adsorbed product found, in eV"}, {"quantity": "the reaction energy, to the product in the gas, in eV", "methods_and_checks": [{"for": ["Nb on Nb(110)", "Ru on Ru(0001)", "Ta on Ta(110)", "W on W(110)"], "about": "Plane-wave PAW DFT on slabs in the DFT code, with no zero-point terms. A learned potential proposed the structures, r²SCAN+rVV10 converged them, and any other method is a single point on those. This sort of step hasn't been checked against measurements. In a related check of 14 measured bonds of H, O, Cl and I atoms to metals, r²SCAN+rVV10 overbound by a mean 12% (28% in the four with a halogen), where RPBE erred by 5%. RPBE has no dispersion term, so can put a state that dispersion binds, as it does a large adsorbed molecule, far too high. The methods' agreement is therefore also counted without it."}, {"for": ["Ru on Ru(10-10)"], "about": "Plane-wave PAW DFT on slabs in the DFT code, with no zero-point terms. A learned potential proposed the structures, r²SCAN+rVV10 converged them, and any other method is a single point on those. This sort of step hasn't been checked against measurements. In a related check of 14 measured bonds of H, O, Cl and I atoms to metals, r²SCAN+rVV10 overbound by a mean 12% (28% in the four with a halogen), where RPBE erred by 5%. The methods' agreement is therefore also counted without them."}], "agreement": {"margin": 0.03, "all methods but RPBE": {"on_each_pair's_order": {"agree": 8, "disagree": 2}}, "all methods": {"on_each_pair's_order": {"agree": 8, "disagree": 2}}, "rev-vdW-DF2 against r²SCAN+rVV10": {"on_each_pair's_order": {"agree": 8, "disagree": 2}, "mean_difference": -0.192, "mean_absolute_difference_as_percent_of_the_mean_size": 3.9}, "RPBE against r²SCAN+rVV10": {"on_each_pair's_order": {"agree": 8, "disagree": 1, "too_close_to_tell": 1}, "mean_difference": -1.67, "mean_absolute_difference_as_percent_of_the_mean_size": 27.2}}}]}